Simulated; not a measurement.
{"material": "amorphous Ge₁₄Te₈₆", "family": "selector and phase-change alloys", "design": {"base": "Te", "second": "Ge", "second_percent": 14, "third": null, "third_percent": 0, "fourth": null, "fourth_percent": 0}, "nominal_atomic_percent": {"Ge": 14.0, "Te": 86.0}, "method": "One cell of this glass, which learned potentials quenched from the melt and DFT then relaxed. One cell's values scatter about the glass's. The melts were cooled under a load, which was chosen to bring six trial glasses near their measured densities. So fast a quench leaves more disorder than a real glass has, and the composition may really crystallise or unmix. VASP then calculated the cells in r²SCAN+rVV10 at one k-point, without spin. A cell counts as relaxed if no force is over 0.15 eV/Å. A learned potential proposes how the ions follow a strain or a field, and directions in which it slides are pinned. That can leave one cell's modulus a fifth too high. The moduli are Voigt's averages, an upper bound. Neighbours are counted within 0.4 Å of the sum of their covalent radii but not across four-membered rings, and their means are over the atoms. The mean bond length averages each kind of bond's median. The formation energy is from the elements' crystals and molecules, whose runs had their own cutoff and k-meshes, with no correction. The electrons' responses are plain r²SCAN's. The spectrum is of independent electrons on a finer mesh, with the empty bands raised by HSE06's shift. Tauc's line is fitted where α is 100,000 to 400,000 per cm. The index is at 1550 nm, from that spectrum alone. The index leaves out the defects' absorption, below the Tauc gap or under 0.25 eV in r²SCAN. A nearly gapless cell's index can be a fifth from the others'.", "check_against_measurements": {"summary": "Against measurements on chalcogenide films and glasses, this method's mean error, and its root-mean-square error in a change, were: density 3% low and 4% (32 cases, and 1 with no value); Young's modulus 14% low and 20% (32 cases); index 7% high and 11% (18 cases); dielectric constant κ 4% high and 24% (8 cases, and 2 with no value); Tauc gap 22% low and 29% (27 cases). Over amorphous materials of all sorts, they were 1% high and 2% for 50 bond lengths, and 1% high and 13% for 53 coordination numbers. Between like materials the Tauc gap did no better than predicting no change. There were too few cases to judge dielectric constant κ. No formation energy or thermal conductivity was compared.", "properties": {"density": {"bar": "met", "least_change_taken_as_resolved": "10%"}, "Young's modulus": {"bar": "missed, with an error in a change of 20%, against a bar of 13% and 44% for predicting no change", "least_change_taken_as_resolved": "22%"}, "refractive index": {"bar": "missed, with an error in a change of 11%, against a bar of 3.5% and 22% for predicting no change", "least_change_taken_as_resolved": "13%"}, "mean bond length": {"bar": "missed, with an error in a change of 2.7% among films, against a bar of 2% and 22% for predicting no change", "least_change_taken_as_resolved": "4%"}, "mean coordination number": {"bar": "missed, with an error in a change of 13% (15% among films), against a bar of 10% and 69% for predicting no change", "least_change_taken_as_resolved": "17%"}}, "failed": {"Tauc gap, between like materials": "an error in a change of 29%, against a bar of 9% and 24% for predicting no change"}}, "atoms_in_the_cell": {"Ge": 14, "Te": 86}, "density_g_per_cm3": 5.483, "youngs_modulus_gpa": 17.687, "mean_coordination": 2.4, "mean_bond_length_angstrom": 2.745, "formation_energy_ev_per_atom": 0.089, "bulk_modulus_gpa": 13.887, "shear_modulus_gpa": 6.867, "failures": [], "structure_from_the_learned_potential": {"cubic_cell_side_angstrom": 15.123, "positions_angstrom": {"Ge": [[7.73, 10.865, 5.116], [5.863, 12.826, 14.049], [1.001, 10.072, 6.105], [3.675, 14.23, 8.569], [4.655, 3.471, 0.144], [8.326, 3.84, 8.185], [14.284, 2.019, 9.73], [10.638, 0.516, 11.436], [2.982, 3.934, 1.833], [5.686, 11.977, 10.581], [4.016, 0.197, 1.825], [6.009, 10.011, 2.066], [5.348, 10.357, 13.742], [4.501, 1.767, 6.11]], "Te": [[1.732, 8.875, 3.958], [10.158, 5.431, 7.235], [14.166, 10.827, 0.332], [6.181, 5.571, 0.115], [8.243, 1.402, 7.164], [5.904, 3.366, 11.833], [13.652, 11.79, 3.454], [1.873, 1.618, 2.234], [5.282, 10.182, 4.57], [2.657, 2.572, 9.693], [12.722, 0.157, 6.267], [11.939, 1.695, 8.376], [1.111, 1.737, 7.53], [8.8, 6.04, 4.868], [7.039, 0.728, 13.303], [14.854, 10.329, 12.737], [14.505, 14.226, 2.39], [9.492, 10.113, 3.293], [4.247, 13.997, 11.404], [10.676, 12.803, 4.46], [6.139, 1.611, 1.29], [13.479, 10.419, 9.282], [7.772, 8.077, 2.191], [5.148, 1.756, 8.682], [11.666, 4.819, 10.161], [14.779, 4.355, 14.316], [0.675, 14.367, 12.46], [13.328, 2.528, 1.058], [2.145, 12.019, 12.133], [2.383, 6.056, 7.513], [11.458, 0.526, 2.288], [8.321, 7.484, 10.0], [3.103, 10.386, 7.571], [8.042, 13.44, 5.079], [12.986, 0.606, 14.175], [8.788, 3.413, 10.683], [0.033, 12.462, 5.98], [4.875, 5.832, 10.846], [3.464, 2.601, 13.171], [5.76, 12.571, 8.065], [10.935, 6.482, 0.358], [12.633, 2.746, 12.129], [6.542, 7.083, 6.117], [4.163, 6.722, 13.366], [6.824, 2.016, 4.878], [14.371, 1.926, 4.774], [0.624, 6.552, 5.207], [2.738, 3.648, 5.561], [14.31, 14.258, 10.142], [1.453, 8.141, 13.377], [14.189, 4.969, 8.995], [0.347, 6.361, 11.252], [11.899, 11.882, 7.214], [10.149, 2.397, 3.761], [7.112, 12.281, 1.254], [1.379, 12.429, 8.691], [7.96, 12.125, 11.957], [13.289, 4.271, 5.74], [11.445, 10.164, 0.193], [13.445, 7.504, 3.175], [7.878, 9.499, 13.821], [10.179, 3.898, 14.509], [3.059, 14.727, 5.639], [10.4, 12.674, 14.556], [7.916, 14.815, 10.83], [11.065, 8.268, 9.661], [12.292, 9.05, 5.166], [4.54, 9.735, 11.319], [9.52, 11.958, 8.547], [9.846, 0.779, 14.066], [11.891, 13.213, 12.185], [4.751, 13.658, 3.696], [4.396, 5.036, 3.694], [3.912, 9.434, 0.641], [1.135, 5.636, 1.209], [8.275, 7.001, 12.657], [5.936, 4.829, 7.729], [1.682, 8.085, 9.428], [8.454, 4.038, 1.524], [11.42, 9.13, 12.293], [3.214, 13.752, 15.0], [1.574, 12.44, 1.721], [8.248, 9.74, 7.437], [11.92, 5.097, 3.358], [14.277, 8.505, 7.36], [12.817, 6.893, 13.494]]}}, "structure_relaxed_by_dft": {"cubic_cell_side_angstrom": 15.37, "positions_angstrom": {"Ge": [[7.952, 10.934, 5.361], [5.721, 13.136, 14.556], [0.837, 10.392, 5.977], [3.71, 14.334, 8.746], [4.684, 3.354, 0.173], [8.688, 4.006, 8.278], [14.385, 1.395, 9.682], [10.797, 0.233, 12.177], [3.022, 3.732, 1.915], [5.753, 12.227, 10.897], [4.061, 0.063, 1.877], [6.086, 10.165, 2.214], [5.432, 10.656, 14.122], [4.71, 1.668, 6.163]], "Te": [[1.56, 8.959, 3.957], [10.231, 5.973, 7.374], [14.706, 10.886, 0.421], [6.16, 5.476, 0.366], [8.647, 1.635, 7.109], [6.376, 3.266, 11.973], [13.719, 12.177, 3.231], [1.99, 1.459, 2.585], [5.506, 10.183, 4.789], [2.993, 2.855, 9.799], [12.992, 0.471, 5.867], [12.163, 1.491, 8.267], [0.934, 2.252, 8.014], [8.892, 6.135, 4.926], [6.948, 0.585, 12.883], [15.354, 10.214, 13.106], [14.478, 14.612, 2.078], [9.634, 10.337, 3.365], [4.185, 14.213, 11.585], [10.766, 13.152, 4.659], [6.155, 1.471, 1.267], [14.155, 10.867, 9.369], [7.972, 8.366, 2.201], [5.144, 1.359, 8.8], [11.601, 5.858, 10.33], [0.264, 4.291, 14.49], [0.422, 14.311, 12.956], [13.729, 2.581, 0.497], [2.09, 12.127, 12.337], [2.477, 6.441, 7.513], [11.601, 0.389, 1.74], [7.571, 7.204, 10.603], [2.854, 10.92, 7.504], [8.154, 13.532, 5.453], [13.287, 1.037, 13.606], [9.303, 3.278, 10.678], [15.164, 12.755, 5.643], [5.026, 5.969, 11.083], [3.805, 2.711, 13.223], [5.757, 12.637, 8.328], [11.043, 6.385, 0.256], [13.815, 3.122, 11.593], [6.558, 7.067, 6.22], [4.608, 6.914, 13.678], [7.038, 1.873, 4.903], [14.691, 2.519, 4.979], [0.54, 6.753, 5.412], [3.133, 3.76, 5.728], [14.195, 14.316, 10.68], [1.807, 8.027, 13.59], [14.139, 5.263, 9.276], [0.492, 6.543, 11.328], [12.101, 12.225, 7.146], [10.393, 2.29, 3.372], [6.91, 12.618, 1.521], [1.034, 12.685, 8.748], [8.17, 12.362, 11.969], [13.027, 4.524, 5.903], [11.933, 10.216, 0.406], [13.362, 7.662, 3.282], [8.019, 9.985, 14.023], [10.164, 3.832, 14.593], [3.203, 14.911, 5.761], [10.85, 12.726, 0.04], [8.291, 14.96, 10.64], [11.221, 8.587, 10.021], [12.411, 9.331, 5.332], [4.603, 9.997, 11.703], [9.884, 11.945, 8.765], [9.366, 0.76, 14.41], [11.555, 13.009, 12.748], [4.858, 13.781, 3.771], [4.544, 4.952, 3.666], [4.07, 9.479, 0.706], [1.078, 5.392, 1.497], [8.437, 7.338, 13.146], [6.21, 4.852, 7.915], [1.738, 8.307, 9.508], [8.726, 3.84, 1.536], [11.73, 9.378, 12.757], [3.089, 13.89, 15.33], [1.548, 12.822, 2.018], [8.54, 9.767, 7.661], [11.957, 5.217, 3.393], [14.478, 8.829, 7.412], [12.996, 7.11, 13.835]]}}, "run_times": ["melt and quench on a learned NEP in LAMMPS, and an anneal on PET-MAD-S 1.6, 6 runs (100 atoms): 632 to 961 s each on 4 vCPUs (AMD EPYC, Intel Xeon).", "r²SCAN+rVV10 relaxation in VASP, 6 runs (100 atoms): 755 to 2,289 s each on 16 vCPUs (AMD EPYC, Intel Xeon).", "a step, with no result, 4 runs: 75 to 12,120 s each on 16 vCPUs (AMD EPYC, Intel Xeon).", "r²SCAN+rVV10 elastic constants in VASP, 6 runs (100 atoms): 879 to 3,059 s each on 16 vCPUs (AMD EPYC, Intel Xeon).", "HSE06 levels in VASP, 4 runs (100 atoms): 199 to 289 s each on 16 vCPUs (AMD EPYC).", "r²SCAN optical spectrum in VASP, 4 runs (100 atoms): 688 to 1,380 s each on 16 vCPUs (AMD EPYC)."]}